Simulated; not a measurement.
{"formula": "Rb4Cd2PbSn", "space_group": "Amm2", "property": "spin–orbit splittings at the band edges", "method": {"name": "r²SCAN with spin–orbit coupling", "program": "dft", "known_error": "In our tests on 11 semiconductors with no atom heavier than tellurium, r²SCAN's split-off energies were typically 5% under the measured ones (in Carrier and Wei, arXiv:cond-mat/0403409), while its gaps are usually too narrow, and its spin splittings have had only one test against measurement (Sakano et al., arXiv:1205.3005)."}, "notes": ["The bands, and so the gap, were made self-consistent with spin–orbit coupling, with no atom moved.", "Coordinates of k are in the reciprocal axes of the conventional cell.", "The remaining notes are on the crystal's structure and ground state.", "Without spin–orbit coupling, the gap in r²SCAN of a compound of Pb, Bi or Po can be far wider than the real one, as it is in PbTe and Bi₂Te₃."], "values": {"r²SCAN_gap_without_the_coupling_eV": 0.31, "r²SCAN_gap_with_the_coupling_eV": 0.32, "valence_top_at": "near k = (0, 0.98, 0.02)", "conduction_bottom_at": "near k = (0, 0.04, 0)", "valence_spin_splitting_meV": 4, "valence_spin_splitting_coefficient_α_eV_Å": 0.2, "conduction_spin_splitting_meV": 11, "conduction_spin_splitting_coefficient_α_eV_Å": 0.24}, "structure": {"cell": {"a": 6.759, "b": 11.486, "c": 8.768}, "sites": [["Rb", "4d", 0, 0.1697, 0], ["Rb", "4e", 0.5, 0.1712, 0.2919], ["Cd", "4c", 0.2515, 0, 0.6499], ["Pb", "2a", 0, 0, 0.39], ["Sn", "2b", 0.5, 0, 0.9032]], "relaxed_in": "r²SCAN", "starting_structure": "a calculated one from the Open Quantum Materials Database"}, "ground_state": {"method": "r²SCAN", "program": "dft", "energy_above_hull_meV_per_atom": 0, "magnetic_order": "none"}, "notes_on_the_results": {"notes": ["Without the coupling, the valence edge at the zone-boundary point k = (0, 1, 0) has three levels within 771 meV. With it, the second pair of levels there lies 481 meV lower than the first, and the third 904 meV lower. The closest fit to one threefold level has a split-off energy of 422 meV. That doesn't count as a value, since levels so far apart may be unrelated, and fit by chance.", "Without the coupling, the conduction edge isn't a threefold level that lies clear of the other bands, so it gets no split-off energy.", "Spins at the valence edge: the band's two branches lie 4.5 meV apart. The edge lies 0.019 Å⁻¹ from the zone-boundary point k = (0, 1, 0), where time reversal makes them meet, and 1.1 meV higher than the band there. Near that point they part by 2αk, with a linear coefficient α of 0.20 eV Å along [0 1 0] and next to nothing across it. The edge's offset is partly in a direction with less splitting, and parts the levels only as 0.011 Å⁻¹ would at the largest α. The spins keep mostly to one axis, along [1 0 0]. Their component along it makes up 97% of their squared length, with each direction of k weighted by its splitting squared. Rashba's pattern makes up 32% of the spins' squared length, with the same weights.", "Spins at the conduction edge: the band's two branches lie 11 meV apart. The edge lies 0.023 Å⁻¹ from Γ, where time reversal makes them meet, and 1.5 meV lower than the band there. Near Γ they part by 2αk, with a linear coefficient α of 0.24 eV Å across [0 0 1] and next to nothing along it. The spins turn the opposite way to k as k goes round the point, in Dresselhaus's pattern. Their component along any one axis makes up at most 51% of their squared length, with each direction of k weighted by its splitting squared. Rashba's pattern makes up 0% of the spins' squared length, with the same weights."]}, "run_times": {"this_property": ["r²SCAN+SOC single point with band energies (8 atoms, 48 k-points, with a search for the band edges over many further k-points): 22 s on 16 vCPUs (AMD EPYC)."]}}